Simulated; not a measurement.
{"formula": "Ti2Mn2Ir2GaGe", "space_group": "P-4m2", "property": "Mössbauer parameters", "of": {"nucleus": "193Ir"}, "method": {"name": "r²SCAN", "program": "dft", "known_error": "These runs use the DFT code's usual PAW data, as the ground state did."}, "notes": ["The hyperfine field rests on the calculated magnetic order, leaves out its orbital and dipolar parts, which can be as large, and isn't given as a value. It has hardly been tested at this nucleus, and may be several times off.", "Spin–orbit coupling is left out, which can move the gradients at and beside Ir. In our tests it moved some heavy elements' by next to nothing, and Bi's in Bi₂Se₃ by over half.", "The gradients are those of the magnetic state, whose order, uneven filling of the orbitals or slight distortion can give a site a gradient or an asymmetry that the structure's symmetry forbids.", "The remaining notes are on the crystal's structure and ground state.", "r²SCAN can give a metal moments that are too large, or that the real one lacks, and can choose the wrong order."], "structure": {"cell": {"a": 4.163, "c": 6.631}, "sites": [["Ti", "1a", 0, 0, 0], ["Ti", "1c", 0.5, 0.5, 0.5], ["Mn", "2g", 0, 0.5, 0.251], ["Ir", "2g", 0, 0.5, 0.7487], ["Ga", "1b", 0.5, 0.5, 0], ["Ge", "1d", 0, 0, 0.5]], "relaxed_in": "r²SCAN", "starting_structure": "a calculated one from the Open Quantum Materials Database"}, "values": {"sites": {"Ir": {"isomer_shift_mm_per_s": 0.5, "quadrupole_splitting_mm_per_s": -1.04, "Vzz_1e21_V_per_m2": -6.39, "asymmetry": 0.6, "Vzz_axis": "at right angles to c", "contact_hyperfine_field_T": null}}}, "ground_state": {"method": "r²SCAN", "program": "dft", "energy_above_hull_meV_per_atom": 120, "magnetic_order": "antiferromagnetic"}, "notes_on_the_results": {"notes": ["The parameters are for atoms at rest. Velocities are for the γ ray of 73 keV. The splitting has the sign of eQVzz, for the ground level's tabulated quadrupole moment Q of +751 mb (Stone, IAEA, INDC(NDS)-0833, 2021).", "At Ir the calculation gives a contact hyperfine field of size 45.1 T.", "By Löwdin's projections in the DFT code, Ir's d orbitals hold 8.06 electrons, and dxy + dx²−y² − (dxz + dyz)/2 − dz² is −0.01, with z along the axis of Vzz. These counts move charge from anions to cations, so they compare only between sites with like neighbours, and to about 0.03 electron. A positive imbalance makes Vzz more positive, but uneven p orbitals, which aren't counted, often outweigh it.", "The isomer shift is against Ir metal, from the density at the nucleus by a straight line that is fitted to the measured shifts of 7 sites. So few sites make the known error itself unsure, and five of them are complex ions, which we calculated in salts of our own choice."]}, "run_times": {"this_property": ["r²SCAN single point with electric field gradients (8 atoms, 3,528 k-points, spin-polarised): 2.2 min on 16 vCPUs (Intel Xeon).", "r²SCAN single point with electric field gradients on a coarser k-mesh as a check (8 atoms, 1,620 k-points, spin-polarised): 2.2 min on 4 vCPUs (Intel Xeon).", "r²SCAN single point (8 atoms, 720 k-points, spin-polarised): 45 s on 16 vCPUs (AMD EPYC).", "Together these used 55 vCPU-minutes."]}}